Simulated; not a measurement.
{"formula": "Li2IrO4", "space_group": "C2/m", "property": "magnetic ground state among collinear orders", "method": {"name": "r²SCAN", "program": "The DFT code, and the DFT code for spin–orbit coupling, in r²SCAN's locally collinear form", "known_error": "On oxides and halides that come out as metals without a U in our tests, it told rightly whether a magnet has a net moment or is an antiferromagnet in 25 of 44, and gave moments to 32 of 38 that have no magnetic order. Its competing phases and elements may have used any of our builds. Put on one zero, their energies agreed within 0.13 meV per atom in nine of ten, but about one magnetic run in fifty ended in another state."}, "notes": ["The moments are spins alone, and a site's is that within a sphere whose radius is about 0.4 of its atom's shortest bond. That holds only a third to three quarters of a 4d or 5d ion's spin.", "A label such as O1 counts that element's sites, in the structure's order.", "The values with spin–orbit coupling rest on a further run, with no atom moved and the spins started along c. All the others leave it out.", "The ground state's two gaps alone don't show whether spin–orbit coupling has inverted the bands.", "Without a U, r²SCAN can turn an insulating oxide or halide with moments into a metal.", "The magnetic orders were compared without spin–orbit coupling, which is strong on Ir, and can change which is lowest.", "r²SCAN can give a metal moments that are too large, or that the real one lacks, and can choose the wrong order."], "caution": "Some of these results are doubtful; see the notes after them.", "values": {"magnetic_order": "antiferromagnetic", "kind_of_order_is_decided_in_this_method": false, "net_moment_μB_per_formula_unit": 0.0, "site_moments_μB": {"Ir": [0.34, -0.34], "O1": [0.27, -0.27], "O2": [0.08, -0.08]}, "with_spin_orbit": {"sizes_of_spin_moments_μB": {"Ir": 0.36, "O": {"from": 0.05, "to": 0.26}}}, "without_it_on_the_same_k_points": {"sizes_of_spin_moments_μB": {"Ir": 0.35, "O": {"from": 0.08, "to": 0.27}}}, "list_of_orders": [{"order": "the ground state's order (spins opposed in none of the Ir–Ir pairs at 3.10 Å, none at 4.87 Å and all at 5.60 Å)", "energy_meV_per_magnetic_atom": -1.0}, {"order": "parallel spins", "energy_meV_per_magnetic_atom": 0}, {"order": "spins opposed in none of the Ir–Ir pairs at 3.10 Å, none at 4.87 Å and half at 5.60 Å", "energy_meV_per_magnetic_atom": 0.0}, {"order": "spins opposed in none of the Ir–Ir pairs at 3.10 Å, all at 4.87 Å and none at 5.60 Å", "energy_meV_per_magnetic_atom": 6.2}, {"order": "spins opposed in all of the Ir–Ir pairs at 3.10 Å, none at 4.87 Å and half at 5.60 Å", "energy_meV_per_magnetic_atom": 54}]}, "structure": {"cell": {"a": 10.768, "b": 3.097, "c": 4.873, "beta": 107.99}, "sites": [["Li", "4i", 0.3335, 0, 0.4198], ["Ir", "2a", 0, 0, 0], ["O", "4i", 0.1418, 0, 0.3289], ["O", "4i", 0.4271, 0, 0.1498]], "relaxed_in": "r²SCAN", "starting_structure": "a calculated one from the Open Quantum Materials Database"}, "ground_state": {"method": "r²SCAN", "program": "The DFT code, and the DFT code for spin–orbit coupling, in r²SCAN's locally collinear form", "energy_above_hull_meV_per_atom": 57}, "notes_on_the_results": {"notes": ["By their coarse meshes of k-points, the list's energies can be several meV off.", "The magnetic order is undecided, since the lowest states are too close to rank with confidence. One of them has a net moment of 1.0 μB per formula unit, and the values are for another. Spins are parallel out to 4.87 Å, and opposed in all of the Ir–Ir pairs at 5.60 Å and in none at 5.77 Å. The spins form alternating (100) layers, 5.1 Å apart.", "This is the lowest state found from nine collinear starts. The list's distances and energies, per Ir, are from rougher runs with fewer k-points, on the structure relaxed from parallel spins. With the full k-points, and relaxed only where that promised a gain, this state lies 1.1 meV per Ir below parallel spins. Relaxing this order promised next to no gain, so its structure is the one to which the parallel start relaxed. The list leaves out further states, from +13.6 up.", "The run with the coupling has a gap of 0.18 eV, and the ground state has none without it, where one under 0.05 eV counts as none. The spins' common axis was held where it started, and another may be lower in energy.", "With spin–orbit coupling, Ir's spin density can point many ways within each atom, and r²SCAN has no unique form for that. The run with it takes the locally collinear form, which follows the spin's direction at each point. The gap and Ir's spin can depend strongly on that choice, and on the code. The projected form, which is the DFT code's default and takes only the spin along one axis, tends to give narrower gaps, and the multicollinear form wider ones. None is known to be the most accurate.", "The integral of the spin density's size, whatever its direction, is 1.33 μB per formula unit with the coupling and 1.37 without it."]}}